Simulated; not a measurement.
{"series": "water at one passivated site (at H98, a dangling bond on Ge, backed by three Ge) in a stack of GeO₂ on Ge(001), by the passivant", "what_changes": "the passivant", "about": "These values are gathered from the members' own records, and the series may have further members that aren't given here. A pair of members is compared in the methods that have both. The methods disagree on it if two put it in opposite orders, each by more than any stated margin, and it's otherwise too close to tell if one is within that margin. Signs are counted likewise. A percentage is null where the mean size is within the margin. Agreement between methods doesn't show that they're right.", "quantities": [{"quantity": "the barrier from the start, in eV", "methods_and_checks": [{"for": ["Cl", "F"], "about": "Plane-wave PAW DFT, with waves that fade out about a cutoff of 510 eV and end at 561, the one k-point (¼, ¼, ¼) and 0.01 eV of Gaussian smearing. A learned potential proposed each route, and r²SCAN and HSE06 each relaxed its ends and its elastic band, unless a member's note says otherwise. The other hybrids are single points on HSE06's path, and the other functionals on r²SCAN's. Each member has its own lowest route, so the partner atoms can differ, as well as what the series changes. A route has a start and an end. Each is this route's own local minimum, with the reactants or the products side by side, and their lowest form can lie well under it. A site alone was relaxed once from the clean stack's structure, with no search for lower forms. Against 10 measured activation energies of H₂'s reaction with dangling bonds and of the H's loss, with zero-point terms, HSE06 was 0.35 eV off on average (16% of their size). That missed our marks, but beat predicting no change between like cases. The others' mean misses were: HISS 0.36 eV (17%), r²SCAN 0.39 eV (18%). At the Si and Ge of a channel, its barriers counted from H₂ in the gas were on average 0.33 eV too low (21%), and its energies to free an H atom 0.48 eV too high (18%). Some of the measured barriers count from H₂ dissolved in the oxide, which could move that first error by 0.1 eV (6%) either way. Those are all in Si, SiGe, SiC or SiO₂, and no other material's, passivant's or step's energy was checked."}, {"for": ["H"], "about": "Plane-wave PAW DFT, with waves that fade out about a cutoff of 510 eV and end at 561, the one k-point (¼, ¼, ¼) and 0.01 eV of Gaussian smearing. A learned potential proposed each route, and r²SCAN and HSE06 each relaxed its ends and its elastic band, unless a member's note says otherwise. The other hybrids are single points on HSE06's path, and the other functionals on r²SCAN's. Each member has its own lowest route, so the partner atoms can differ, as well as what the series changes. A route has a start and an end. Each is this route's own local minimum, with the reactants or the products side by side, and their lowest form can lie well under it. Against 10 measured activation energies of H₂'s reaction with dangling bonds and of the H's loss, with zero-point terms, HSE06 was 0.35 eV off on average (16% of their size). That missed our marks, but beat predicting no change between like cases. The others' mean misses were: HISS 0.36 eV (17%), r²SCAN 0.39 eV (18%). At the Si and Ge of a channel, its barriers counted from H₂ in the gas were on average 0.33 eV too low (21%), and its energies to free an H atom 0.48 eV too high (18%). Some of the measured barriers count from H₂ dissolved in the oxide, which could move that first error by 0.1 eV (6%) either way. Those are all in Si, SiGe, SiC or SiO₂, and no other material's, passivant's or step's energy was checked."}], "members": [{"member": "Cl", "note": "In r²SCAN another route's end, with the products placed otherwise, lies 0.13 eV under this one's, so the barrier from there is that much higher.", "HSE06": 0.93, "HISS": 1.01, "r²SCAN": 0.95, "r²SCAN+rVV10": 0.97, "RPBE": 0.83}, {"member": "F", "note": "The two functionals' paths differ, so only the values on HSE06's, whose climbed top is the lower, are given here. In HSE06 the program warned that an end may lie above its minimum, which would make the barrier from it too low. HSE06's band came to another top than r²SCAN's, with an atom over 0.7 Å away. So their barriers differ by the route as well as by the functional, and the top's vibrations aren't those of HSE06's.", "HSE06": 0.76, "HISS": 0.8}, {"member": "H", "note": "In r²SCAN another route's end, with the products placed otherwise, lies 0.64 eV under this one's, so the barrier from there is that much higher.", "HSE06": 1.78, "HISS": 1.93, "r²SCAN": 1.76, "r²SCAN+rVV10": 1.75, "RPBE": 1.76}], "agreement": {"margin": 0.05, "all methods": {"on_each_member's_sign": {"agree": 3, "disagree": 0}, "on_each_pair's_order": {"agree": 3, "disagree": 0}}, "HISS against HSE06": {"on_each_member's_sign": {"agree": 3, "disagree": 0}, "on_each_pair's_order": {"agree": 3, "disagree": 0}, "mean_difference": 0.09, "mean_absolute_difference_as_percent_of_the_mean_size": 7.8, "mean_absolute_difference_in_changes_between_members_as_percent_of_their_mean_size": 10.8}, "r²SCAN against HSE06": {"on_each_member's_sign": {"agree": 2, "disagree": 0}, "on_each_pair's_order": {"agree": 1, "disagree": 0}, "mean_difference": 0.0, "mean_absolute_difference_as_percent_of_the_mean_size": 1.5, "mean_absolute_difference_in_changes_between_members_as_percent_of_their_mean_size": 4.7}, "r²SCAN+rVV10 against HSE06": {"on_each_member's_sign": {"agree": 2, "disagree": 0}, "on_each_pair's_order": {"agree": 1, "disagree": 0}, "mean_difference": 0.005, "mean_absolute_difference_as_percent_of_the_mean_size": 2.6, "mean_absolute_difference_in_changes_between_members_as_percent_of_their_mean_size": 8.2}, "RPBE against HSE06": {"on_each_member's_sign": {"agree": 2, "disagree": 0}, "on_each_pair's_order": {"agree": 1, "disagree": 0}, "mean_difference": -0.06, "mean_absolute_difference_as_percent_of_the_mean_size": 4.4, "mean_absolute_difference_in_changes_between_members_as_percent_of_their_mean_size": 9.4}}}, {"quantity": "the reverse barrier, in eV", "methods_and_checks": [{"for": ["Cl", "F"], "about": "Plane-wave PAW DFT, with waves that fade out about a cutoff of 510 eV and end at 561, the one k-point (¼, ¼, ¼) and 0.01 eV of Gaussian smearing. A learned potential proposed each route, and r²SCAN and HSE06 each relaxed its ends and its elastic band, unless a member's note says otherwise. The other hybrids are single points on HSE06's path, and the other functionals on r²SCAN's. Each member has its own lowest route, so the partner atoms can differ, as well as what the series changes. A route has a start and an end. Each is this route's own local minimum, with the reactants or the products side by side, and their lowest form can lie well under it. A site alone was relaxed once from the clean stack's structure, with no search for lower forms. Against 10 measured activation energies of H₂'s reaction with dangling bonds and of the H's loss, with zero-point terms, HSE06 was 0.35 eV off on average (16% of their size). That missed our marks, but beat predicting no change between like cases. The others' mean misses were: HISS 0.36 eV (17%), r²SCAN 0.39 eV (18%). At the Si and Ge of a channel, its barriers counted from H₂ in the gas were on average 0.33 eV too low (21%), and its energies to free an H atom 0.48 eV too high (18%). Some of the measured barriers count from H₂ dissolved in the oxide, which could move that first error by 0.1 eV (6%) either way. Those are all in Si, SiGe, SiC or SiO₂, and no other material's, passivant's or step's energy was checked."}, {"for": ["H"], "about": "Plane-wave PAW DFT, with waves that fade out about a cutoff of 510 eV and end at 561, the one k-point (¼, ¼, ¼) and 0.01 eV of Gaussian smearing. A learned potential proposed each route, and r²SCAN and HSE06 each relaxed its ends and its elastic band, unless a member's note says otherwise. The other hybrids are single points on HSE06's path, and the other functionals on r²SCAN's. Each member has its own lowest route, so the partner atoms can differ, as well as what the series changes. A route has a start and an end. Each is this route's own local minimum, with the reactants or the products side by side, and their lowest form can lie well under it. Against 10 measured activation energies of H₂'s reaction with dangling bonds and of the H's loss, with zero-point terms, HSE06 was 0.35 eV off on average (16% of their size). That missed our marks, but beat predicting no change between like cases. The others' mean misses were: HISS 0.36 eV (17%), r²SCAN 0.39 eV (18%). At the Si and Ge of a channel, its barriers counted from H₂ in the gas were on average 0.33 eV too low (21%), and its energies to free an H atom 0.48 eV too high (18%). Some of the measured barriers count from H₂ dissolved in the oxide, which could move that first error by 0.1 eV (6%) either way. Those are all in Si, SiGe, SiC or SiO₂, and no other material's, passivant's or step's energy was checked."}], "members": [{"member": "Cl", "note": "In r²SCAN another route's end, with the products placed otherwise, lies 0.13 eV under this one's, so the barrier from there is that much higher.", "HSE06": 0.23, "HISS": 0.27, "r²SCAN": 0.21, "r²SCAN+rVV10": 0.2, "RPBE": 0.26}, {"member": "F", "note": "The two functionals' paths differ, so only the values on HSE06's, whose climbed top is the lower, are given here. In HSE06 the program warned that an end may lie above its minimum, which would make the barrier from it too low. HSE06's band came to another top than r²SCAN's, with an atom over 0.7 Å away. So their barriers differ by the route as well as by the functional, and the top's vibrations aren't those of HSE06's.", "HSE06": 0.66, "HISS": 0.69}, {"member": "H", "note": "In r²SCAN another route's end, with the products placed otherwise, lies 0.64 eV under this one's, so the barrier from there is that much higher.", "HSE06": 0.76, "HISS": 0.86, "r²SCAN": 0.74, "r²SCAN+rVV10": 0.72, "RPBE": 0.74}], "agreement": {"margin": 0.05, "all methods": {"on_each_member's_sign": {"agree": 3, "disagree": 0}, "on_each_pair's_order": {"agree": 3, "disagree": 0}}, "HISS against HSE06": {"on_each_member's_sign": {"agree": 3, "disagree": 0}, "on_each_pair's_order": {"agree": 3, "disagree": 0}, "mean_difference": 0.0567, "mean_absolute_difference_as_percent_of_the_mean_size": 10.3, "mean_absolute_difference_in_changes_between_members_as_percent_of_their_mean_size": 13.2}, "r²SCAN against HSE06": {"on_each_member's_sign": {"agree": 2, "disagree": 0}, "on_each_pair's_order": {"agree": 1, "disagree": 0}, "mean_difference": -0.02, "mean_absolute_difference_as_percent_of_the_mean_size": 4.0, "mean_absolute_difference_in_changes_between_members_as_percent_of_their_mean_size": 0.0}, "r²SCAN+rVV10 against HSE06": {"on_each_member's_sign": {"agree": 2, "disagree": 0}, "on_each_pair's_order": {"agree": 1, "disagree": 0}, "mean_difference": -0.035, "mean_absolute_difference_as_percent_of_the_mean_size": 7.1, "mean_absolute_difference_in_changes_between_members_as_percent_of_their_mean_size": 1.9}, "RPBE against HSE06": {"on_each_member's_sign": {"agree": 2, "disagree": 0}, "on_each_pair's_order": {"agree": 1, "disagree": 0}, "mean_difference": 0.005, "mean_absolute_difference_as_percent_of_the_mean_size": 5.1, "mean_absolute_difference_in_changes_between_members_as_percent_of_their_mean_size": 9.4}}}, {"quantity": "the reaction energy, in eV", "methods_and_checks": [{"for": ["Cl", "F"], "about": "Plane-wave PAW DFT, with waves that fade out about a cutoff of 510 eV and end at 561, the one k-point (¼, ¼, ¼) and 0.01 eV of Gaussian smearing. A learned potential proposed each route, and r²SCAN and HSE06 each relaxed its ends and its elastic band, unless a member's note says otherwise. The other hybrids are single points on HSE06's path, and the other functionals on r²SCAN's. Each member has its own lowest route, so the partner atoms can differ, as well as what the series changes. A route has a start and an end. Each is this route's own local minimum, with the reactants or the products side by side, and their lowest form can lie well under it. A site alone was relaxed once from the clean stack's structure, with no search for lower forms. Against 10 measured activation energies of H₂'s reaction with dangling bonds and of the H's loss, with zero-point terms, HSE06 was 0.35 eV off on average (16% of their size). That missed our marks, but beat predicting no change between like cases. The others' mean misses were: HISS 0.36 eV (17%), r²SCAN 0.39 eV (18%). At the Si and Ge of a channel, its barriers counted from H₂ in the gas were on average 0.33 eV too low (21%), and its energies to free an H atom 0.48 eV too high (18%). Some of the measured barriers count from H₂ dissolved in the oxide, which could move that first error by 0.1 eV (6%) either way. Those are all in Si, SiGe, SiC or SiO₂, and no other material's, passivant's or step's energy was checked."}, {"for": ["H"], "about": "Plane-wave PAW DFT, with waves that fade out about a cutoff of 510 eV and end at 561, the one k-point (¼, ¼, ¼) and 0.01 eV of Gaussian smearing. A learned potential proposed each route, and r²SCAN and HSE06 each relaxed its ends and its elastic band, unless a member's note says otherwise. The other hybrids are single points on HSE06's path, and the other functionals on r²SCAN's. Each member has its own lowest route, so the partner atoms can differ, as well as what the series changes. A route has a start and an end. Each is this route's own local minimum, with the reactants or the products side by side, and their lowest form can lie well under it. Against 10 measured activation energies of H₂'s reaction with dangling bonds and of the H's loss, with zero-point terms, HSE06 was 0.35 eV off on average (16% of their size). That missed our marks, but beat predicting no change between like cases. The others' mean misses were: HISS 0.36 eV (17%), r²SCAN 0.39 eV (18%). At the Si and Ge of a channel, its barriers counted from H₂ in the gas were on average 0.33 eV too low (21%), and its energies to free an H atom 0.48 eV too high (18%). Some of the measured barriers count from H₂ dissolved in the oxide, which could move that first error by 0.1 eV (6%) either way. Those are all in Si, SiGe, SiC or SiO₂, and no other material's, passivant's or step's energy was checked."}], "members": [{"member": "Cl", "note": "In r²SCAN another route's end, with the products placed otherwise, lies 0.13 eV under this one's, so the barrier from there is that much higher.", "HSE06": 0.71, "HISS": 0.74, "r²SCAN": 0.75, "r²SCAN+rVV10": 0.77, "RPBE": 0.57}, {"member": "F", "note": "In HSE06 the program warned that an end may lie above its minimum, which would make the barrier from it too low. HSE06's band came to another top than r²SCAN's, with an atom over 0.7 Å away. So their barriers differ by the route as well as by the functional, and the top's vibrations aren't those of HSE06's.", "HSE06": 0.1, "HISS": 0.12, "r²SCAN": 0.22, "r²SCAN+rVV10": 0.24, "RPBE": 0.12}, {"member": "H", "note": "In r²SCAN another route's end, with the products placed otherwise, lies 0.64 eV under this one's, so the barrier from there is that much higher.", "HSE06": 1.02, "HISS": 1.07, "r²SCAN": 1.02, "r²SCAN+rVV10": 1.03, "RPBE": 1.02}], "agreement": {"margin": 0.05, "all methods": {"on_each_member's_sign": {"agree": 3, "disagree": 0}, "on_each_pair's_order": {"agree": 3, "disagree": 0}}, "HISS against HSE06": {"on_each_member's_sign": {"agree": 3, "disagree": 0}, "on_each_pair's_order": {"agree": 3, "disagree": 0}, "mean_difference": 0.0333, "mean_absolute_difference_as_percent_of_the_mean_size": 5.5, "mean_absolute_difference_in_changes_between_members_as_percent_of_their_mean_size": 3.3}, "r²SCAN against HSE06": {"on_each_member's_sign": {"agree": 3, "disagree": 0}, "on_each_pair's_order": {"agree": 3, "disagree": 0}, "mean_difference": 0.0533, "mean_absolute_difference_as_percent_of_the_mean_size": 8.7, "mean_absolute_difference_in_changes_between_members_as_percent_of_their_mean_size": 13.0}, "r²SCAN+rVV10 against HSE06": {"on_each_member's_sign": {"agree": 3, "disagree": 0}, "on_each_pair's_order": {"agree": 3, "disagree": 0}, "mean_difference": 0.07, "mean_absolute_difference_as_percent_of_the_mean_size": 11.5, "mean_absolute_difference_in_changes_between_members_as_percent_of_their_mean_size": 14.1}, "RPBE against HSE06": {"on_each_member's_sign": {"agree": 3, "disagree": 0}, "on_each_pair's_order": {"agree": 3, "disagree": 0}, "mean_difference": -0.04, "mean_absolute_difference_as_percent_of_the_mean_size": 8.7, "mean_absolute_difference_in_changes_between_members_as_percent_of_their_mean_size": 17.4}}}, {"quantity": "the top's height over the separated reactants, with the site neutral, any molecule in the gas and any carrier at the band edge of Ge, in eV", "methods_and_checks": [{"for": ["Cl", "F"], "about": "Plane-wave PAW DFT, with waves that fade out about a cutoff of 510 eV and end at 561, the one k-point (¼, ¼, ¼) and 0.01 eV of Gaussian smearing. A learned potential proposed each route, and r²SCAN and HSE06 each relaxed its ends and its elastic band, unless a member's note says otherwise. The other hybrids are single points on HSE06's path, and the other functionals on r²SCAN's. Each member has its own lowest route, so the partner atoms can differ, as well as what the series changes. A route has a start and an end. Each is this route's own local minimum, with the reactants or the products side by side, and their lowest form can lie well under it. A site alone was relaxed once from the clean stack's structure, with no search for lower forms. Against 10 measured activation energies of H₂'s reaction with dangling bonds and of the H's loss, with zero-point terms, HSE06 was 0.35 eV off on average (16% of their size). That missed our marks, but beat predicting no change between like cases. The others' mean misses were: HISS 0.36 eV (17%), r²SCAN 0.39 eV (18%). At the Si and Ge of a channel, its barriers counted from H₂ in the gas were on average 0.33 eV too low (21%), and its energies to free an H atom 0.48 eV too high (18%). Some of the measured barriers count from H₂ dissolved in the oxide, which could move that first error by 0.1 eV (6%) either way. Those are all in Si, SiGe, SiC or SiO₂, and no other material's, passivant's or step's energy was checked."}, {"for": ["H"], "about": "Plane-wave PAW DFT, with waves that fade out about a cutoff of 510 eV and end at 561, the one k-point (¼, ¼, ¼) and 0.01 eV of Gaussian smearing. A learned potential proposed each route, and r²SCAN and HSE06 each relaxed its ends and its elastic band, unless a member's note says otherwise. The other hybrids are single points on HSE06's path, and the other functionals on r²SCAN's. Each member has its own lowest route, so the partner atoms can differ, as well as what the series changes. A route has a start and an end. Each is this route's own local minimum, with the reactants or the products side by side, and their lowest form can lie well under it. Against 10 measured activation energies of H₂'s reaction with dangling bonds and of the H's loss, with zero-point terms, HSE06 was 0.35 eV off on average (16% of their size). That missed our marks, but beat predicting no change between like cases. The others' mean misses were: HISS 0.36 eV (17%), r²SCAN 0.39 eV (18%). At the Si and Ge of a channel, its barriers counted from H₂ in the gas were on average 0.33 eV too low (21%), and its energies to free an H atom 0.48 eV too high (18%). Some of the measured barriers count from H₂ dissolved in the oxide, which could move that first error by 0.1 eV (6%) either way. Those are all in Si, SiGe, SiC or SiO₂, and no other material's, passivant's or step's energy was checked."}], "members": [{"member": "Cl", "note": "In r²SCAN another route's end, with the products placed otherwise, lies 0.13 eV under this one's, so the barrier from there is that much higher.", "HSE06": 1.01, "HISS": 1.02, "r²SCAN": 0.7, "r²SCAN+rVV10": 0.48, "RPBE": 1.41}, {"member": "F", "note": "The two functionals' paths differ, so only the values on HSE06's, whose climbed top is the lower, are given here. In HSE06 the program warned that an end may lie above its minimum, which would make the barrier from it too low. HSE06's band came to another top than r²SCAN's, with an atom over 0.7 Å away. So their barriers differ by the route as well as by the functional, and the top's vibrations aren't those of HSE06's.", "HSE06": 0.69, "HISS": 0.67}, {"member": "H", "note": "In r²SCAN another route's end, with the products placed otherwise, lies 0.64 eV under this one's, so the barrier from there is that much higher.", "HSE06": 1.85, "HISS": 1.94, "r²SCAN": 1.59, "r²SCAN+rVV10": 1.37, "RPBE": 2.21}], "agreement": {"margin": 0.05, "all methods": {"on_each_member's_sign": {"agree": 3, "disagree": 0}, "on_each_pair's_order": {"agree": 3, "disagree": 0}}, "HISS against HSE06": {"on_each_member's_sign": {"agree": 3, "disagree": 0}, "on_each_pair's_order": {"agree": 3, "disagree": 0}, "mean_difference": 0.0267, "mean_absolute_difference_as_percent_of_the_mean_size": 3.4, "mean_absolute_difference_in_changes_between_members_as_percent_of_their_mean_size": 9.5}, "r²SCAN against HSE06": {"on_each_member's_sign": {"agree": 2, "disagree": 0}, "on_each_pair's_order": {"agree": 1, "disagree": 0}, "mean_difference": -0.285, "mean_absolute_difference_as_percent_of_the_mean_size": 19.9, "mean_absolute_difference_in_changes_between_members_as_percent_of_their_mean_size": 6.0}, "r²SCAN+rVV10 against HSE06": {"on_each_member's_sign": {"agree": 2, "disagree": 0}, "on_each_pair's_order": {"agree": 1, "disagree": 0}, "mean_difference": -0.505, "mean_absolute_difference_as_percent_of_the_mean_size": 35.3, "mean_absolute_difference_in_changes_between_members_as_percent_of_their_mean_size": 6.0}, "RPBE against HSE06": {"on_each_member's_sign": {"agree": 2, "disagree": 0}, "on_each_pair's_order": {"agree": 1, "disagree": 0}, "mean_difference": 0.38, "mean_absolute_difference_as_percent_of_the_mean_size": 26.6, "mean_absolute_difference_in_changes_between_members_as_percent_of_their_mean_size": 4.8}}}]}